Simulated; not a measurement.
{"property": "capture of carriers at a defect's level", "host": "bixbyite In₂O₃", "formula": "In2O3", "space_group": "Ia-3", "defect": "Al on a site of In next to Mo on a site of In", "symbol": "Al_In–Mo_In", "level": "(+3/+2)", "lies_on": "site 1 of In's 2 kinds (6 O at a mean 2.18 Å in the crystal) and site 2 of In's 2 kinds (6 O at a mean 2.19 Å in the crystal)", "series": ["Capture at the levels of Al_In–Mo_In in bixbyite In₂O₃", "Capture at the (+3/+2) level of Al_In in bixbyite In₂O₃, alone and with a neighbouring defect", "Capture at the (+3/+2) level of Mo_In in bixbyite In₂O₃, alone and with a neighbouring defect"], "method": "Every value is calculated by DFT, and not measured, in our plane-wave PAW DFT code. Each is under its method's name: the screened hybrid HSE06; DD-r²SCAN, which is r²SCAN with a share of 1/ε∞ = 0.232 of unscreened exact exchange; the middle-range hybrid HISS; or plain r²SCAN, whose gap is too narrow. The cell has 160 sites, on r²SCAN's lattice, with one mean-value k-point and smooth cutoffs centred on 510 eV (HSE06 and HISS) and 540 eV (DD-r²SCAN and r²SCAN). Each charge's start came from a search of many sites, shapes and spins in r²SCAN and HSE06, on an earlier build. HSE06 relaxed those starts. To find two states that a downhill path joins, one charge's structure is then given the other charge and relaxed. Each method relaxed both states at those spins, and followed each along the line through the minima, with closed shells kept unpolarised. Lower electronic states were searched for at both minima's structures, and not at the other points. The points take a looser SCF tolerance than the default, which moved a test's energy by under 0.2 meV. Where the carrier leaves its orbital on the defect, the difference of the two curves is extended as a straight line. Levels have Kumagai and Oba's correction (Phys. Rev. B 89, 195205), and count from that method's own band edges. The ions beyond the cell are added, as a second vibration that a point charge displaces, to the relaxation energies, Huang–Rhys factors, light, barriers and cross-sections. Cross-sections follow Alkauskas, Yan and Van de Walle (Phys. Rev. B 90, 075202), on each method's anharmonic curves. All take HSE06's electron–phonon coupling with the bands within 26 meV of the edge, uncorrected for the cell's charge, and a point charge's Sommerfeld factor at HSE06's harmonic mean mass. That analysis is by our own code. There is no spin–orbit coupling, dispersion term, vibrational entropy or narrowing of the gap by vibrations.", "lab_check": {"result": "This kind missed most of the marks that were set before it was compared with measurements. Only its levels passed. The figures are HSE06's, mostly for Si, Ge and GaN, and no gate oxide or silicon nitride was checked.", "levels": "Passed in HSE06 and DD-r²SCAN, and missed in the other two. 55 of 57 were found, and missed by 0.13 eV on average (10% of the gap), and by up to 0.67. DD-r²SCAN's missed by 0.13, HISS's by 0.18 and r²SCAN's by 0.28. Differences within a host missed by 0.14 eV, which is 90% of their mean size, though those over 0.2 eV had the right sign in 93% of pairs. The only three in oxides (Ga₂O₃ and ZnO) were all about 0.4 eV too shallow (34 to 71% of their depth). HSE06's gaps of GaN and AlN are 8% too narrow, and the other hybrids' 5 to 16% too wide. Oxides' gaps may be further off.", "relaxation_energies": "Missed. 20 were too large by 0.17 eV on average (53% of the measured mean), as an offset and not a factor, and the other hybrids' were larger still. In GaN about 0.07 eV of that comes from how the measured ones are defined. Changes within a host were good to 28%, and those over 0.1 eV had the right sign in 96% of pairs. Ten phonon energies were 37% too low, largely as they leave out the ions beyond the cell.", "light": "Missed. All 16 energies were too low, by 0.45 eV on average (17%; DD-r²SCAN's missed by 12% and HISS's by 11%) and by up to 1.3 in ZnO, though changes over 0.2 eV within a host all had the right sign. Ten widths in GaN were within 11% on average, but their order was unreliable.", "cross_sections": "Missed badly. 30 of 44 got a value. The 16 that release under three times their relaxation energy were off by a median factor of 10, and by up to 10⁵. The other 14 were off by a median factor of about 6,000, and by up to 10¹⁰ or more, nearly all too low, as were all 7 at attractive centres.", "barriers": "Missed. The cross-sections' own had a value for only 11, which missed by 0.02 eV on average, or as much as their size. Of the 16 classical barriers on the curves, 8 were under 0.1 eV, and the rest were 0.12 to 2.3 eV. So a high barrier or a small cross-section here doesn't show that the real capture is slow."}, "known_error": "A random sample, of 69 levels of 25 defects, was repeated in HSE06 in a cell about twice as large, at one k-point. In gaps over 2 eV the levels moved by 0.3% of the gap on average, the relaxation energies by 1.5% of their mean and the barriers by 5% of theirs. In narrower gaps those were 1.3%, 7% and 27%, the last mostly in a few cases. Cross-sections typically moved under twofold, but at worst by over 10⁵ (in Ge). By the later, fuller set of those repeats, about one in nine distances between the minima, and one in seven Huang–Rhys factors, moved by 10% or more. Searching 26 crossings in all coordinates changed their barriers by about 20% of their mean, and lowered 5 by over 0.1 eV. In a small cell, VASP's HSE06 repeated 172 sums of the two relaxation energies to 0.3% of their mean in the wider gaps, and to 0.5% in the narrower. In one more it ended in another electronic state, and was 55% higher. A barrier that rests on an extended curve is rough. Searching 61 defects again, with three times the random moves, found a lower state at 7 of their 183 stable charges (4%).", "definitions": "Q is the mass-weighted distance along the straight line from the higher charge's minimum (x = 0) to the lower's (x = 1). A charge's relaxation energy is its energy at the other's structure above its own minimum. Its phonon energy is from the cell's curvature along Q about that minimum, and its Huang–Rhys factor counts the phonons in its relaxation. A barrier on the curves is the least classical energy at which the two states meet, with the carrier at its band's edge. Tunnelling or a crossing off the line can make a real activation energy far lower, and a repulsive centre's field adds to it. Marcus's is (released − λ)²/4λ, for the mean relaxation energy λ, where the two are within twofold. A capture is inverted if it releases more than the final charge's relaxation energy. Light's energies are vertical ones, between the level and that band's edge. They're given where they lie in the gap and both charges keep the carrier on the defect, and don't show that it glows. A width is at half height, for a Gaussian. It takes one vibration along the line for all those in the cell, and so is narrower than they would give wherever soft and stiff ones both take part. A cross-section is for direct capture by many phonons alone, into one final structure, and is the coefficient over √(3kT/m), with the density-of-states mass. It leaves out capture through excited or hydrogen-like states, other vibrations, Auger capture and light, so a real one can be far larger. The carrier is taken to be in its band, though many oxides trap holes by themselves. A host's atom between the sites, with an empty site beside it, has sometimes just swung aside by about 1 Å, with its bonds whole. A small v is a vacancy.", "notes_with_values_in_HSE06_unless_they_name_another_method": ["In this host HSE06 traps a hole with no defect, about 0.12 eV from its band's edge. So a defect binds one only by as much as its level is deeper than that.", "Some of these results are doubtful; see the notes after them."], "band_gap_eV": {"HSE06": 2.6, "DD-r²SCAN": 3.52, "HISS": 3.55, "r²SCAN": 1.67}, "level_above_valence_band_eV": {"HSE06": 1.73, "DD-r²SCAN": 2.05, "HISS": 1.94, "r²SCAN": 1.17}, "distance_between_the_minima_u½Å": {"HSE06": 1.87, "DD-r²SCAN": 1.82, "HISS": 1.92, "r²SCAN": 1.71}, "longest_move_of_an_atom_Å": {"HSE06": 0.17, "DD-r²SCAN": 0.15, "HISS": 0.14, "r²SCAN": 0.18}, "part_of_each_relaxation_energy_from_ions_beyond_the_cell_eV": 0.22, "states": [{"charge": 3, "net_spin_μB": 0, "structure_in_HSE06": "One Al lies on a 6-fold site of In, with 5 O at 1.85 to 1.98 Å. One Mo lies on a 6-fold site of In, with 6 O at 1.79 to 2.21 Å. Those two atoms are 3.98 Å apart.", "relaxation_energy_eV": {"HSE06": 0.89, "DD-r²SCAN": 0.93, "HISS": 1.0, "r²SCAN": 0.76}, "phonon_energy_meV": {"HSE06": 41, "DD-r²SCAN": 44, "HISS": 44, "r²SCAN": 41}, "Huang_Rhys_factor": {"HSE06": 19.0, "DD-r²SCAN": 19.0, "HISS": 21.0, "r²SCAN": 16.0}}, {"charge": 2, "net_spin_μB": 1, "structure_in_HSE06": "One Al lies on a 6-fold site of In, with 6 O at 1.89 to 2.39 Å. One Mo lies on a 6-fold site of In, with 6 O at 1.86 to 2.21 Å. Those two atoms are 3.92 Å apart.", "relaxation_is_a_rough_one_from_an_extended_curve_in": "r²SCAN", "relaxation_energy_eV": {"HSE06": 0.92, "DD-r²SCAN": 0.96, "HISS": 1.04, "r²SCAN": 0.71}, "phonon_energy_meV": {"HSE06": 40, "DD-r²SCAN": 42, "HISS": 42, "r²SCAN": 40}, "Huang_Rhys_factor": {"HSE06": 20.0, "DD-r²SCAN": 21.0, "HISS": 23.0, "r²SCAN": 15.0}}], "electron_capture": {"reaction": "Al_In–Mo_In(+3) + e⁻ → Al_In–Mo_In(+2)", "centre": "attractive", "energy_released_eV": {"HSE06": 0.88, "DD-r²SCAN": 1.47, "HISS": 1.6, "r²SCAN": 0.5}, "barrier_rests_on_an_extended_curve_in": "DD-r²SCAN and r²SCAN", "barrier_on_the_curves_eV": {"HSE06": 0.0, "DD-r²SCAN": 0.07, "HISS": 0.07, "r²SCAN": 0.02}, "Marcus's_barrier_eV": {"HSE06": 0.0, "DD-r²SCAN": 0.07, "HISS": 0.08, "r²SCAN": 0.02}, "emitted_light_eV": {"DD-r²SCAN": 0.5, "HISS": 0.56}, "absorbed_light_that_frees_the_carrier_eV": {"HSE06": 1.77, "DD-r²SCAN": 2.39, "HISS": 2.6, "r²SCAN": 1.27}, "direct_multiphonon_cross_section_at_300_K_cm²": {"HSE06": 1.2e-14, "DD-r²SCAN": 2.5e-15, "HISS": 2.2e-15, "r²SCAN": 6.3e-15}, "its_range_among_the_hybrids_in_decades": 0.7, "in_HSE06": {"coupling_eV_per_u½Å": 0.011, "coupling_taken_at": "Al_In–Mo_In(+2)", "Sommerfeld_factor_at_300_K": 22.0, "coefficient_at_300_K_cm³_per_s": 3e-07, "cross_section_cm²": {"150 K": 2.7e-14, "450 K": 7e-15}, "its_activation_energy_near_300_K_eV": -0.03}}, "hole_capture": {"reaction": "Al_In–Mo_In(+2) + h⁺ → Al_In–Mo_In(+3)", "centre": "repulsive", "energy_released_eV": {"HSE06": 1.73, "DD-r²SCAN": 2.05, "HISS": 1.94, "r²SCAN": 1.17}, "barrier_on_the_curves_eV": {"r²SCAN": 0.06}, "Marcus's_barrier_eV": {"HSE06": 0.19, "DD-r²SCAN": 0.33, "HISS": 0.21, "r²SCAN": 0.06}, "emitted_light_eV": {"HSE06": 0.84, "DD-r²SCAN": 1.13, "HISS": 0.95, "r²SCAN": 0.4}, "its_width_at_0_K_eV": {"HSE06": 0.47, "DD-r²SCAN": 0.49, "HISS": 0.5}, "absorbed_light_that_frees_the_carrier_eV": {"DD-r²SCAN": 3.01, "HISS": 2.99}, "doubts_on_the_cross_section": "A point charge overstates the repulsion of so heavy or weakly screened a carrier.", "direct_multiphonon_cross_section_at_300_K_cm²": {"HSE06": "under 1e-24", "DD-r²SCAN": "under 1e-24", "HISS": "under 1e-24", "r²SCAN": "under 1e-24"}, "in_HSE06": {"coupling_eV_per_u½Å": 0.0027, "coupling_taken_at": "Al_In–Mo_In(+3)", "Sommerfeld_factor_at_300_K": 2.3e-10}}, "agreement_between_methods": {"the_level_lies": {"in the gap's upper half": "HSE06, DD-r²SCAN, HISS and r²SCAN"}, "the_lower_barrier_on_the_curves_is": {"the electron's": "HSE06, DD-r²SCAN and HISS", "neither, within 0.05 eV or both too high": "r²SCAN"}, "the_electron's_capture_is": {"not inverted": "HSE06 and r²SCAN", "inverted": "DD-r²SCAN and HISS"}, "the_hole's_capture_is": {"inverted": "HSE06, DD-r²SCAN, HISS and r²SCAN"}, "range_of_λ_among_the_hybrids_as_percent_of_its_mean": 12}, "atoms_in_HSE06": {"orbital_that_takes_the_carrier": "By Löwdin's projections at x = 0.5 and one k-point, which can make like atoms differ, it has 67% on Mo1 (mostly d), 8% on O1 (mostly p) and 7% on O2 (mostly p), and 1% on the half of the atoms that is furthest from the defect.", "bonds_and_near_distances_that_change_most_Å_from_+3_to_+2": ["In1–O1 2.389 → 2.254", "O1–Mo1 1.791 → 1.907", "In2–O2 2.382 → 2.278", "O2–Mo1 1.835 → 1.937", "In3–O4 2.362 → 2.272", "In4–O2 2.423 → 2.335"], "columns": "atom | place at x = 0, in Å from the defect's middle | move to x = 1, in Å | moments at x = 0 and 1, in μB | Bader charges likewise", "nearest_atoms": ["Al1 | 1.47 -0.04 1.34 | -0.05 0.02 -0.05 | 0.00 0.00 | 2.57 2.58", "Mo1 | -1.47 0.04 -1.34 | -0.02 0.00 0.02 | 0.00 0.80 | 2.91 2.65", "O1 | -0.18 0.90 -0.45 | 0.04 -0.02 0.17 | 0.00 0.05 | -1.12 -1.25", "O2 | -0.17 -0.82 -2.31 | 0.03 -0.05 -0.07 | 0.00 0.04 | -1.16 -1.25", "O3 | -2.11 1.16 -2.65 | 0.05 0.04 -0.02 | 0.00 -0.01 | -1.15 -1.20", "O4 | -2.10 -1.09 -0.03 | -0.01 -0.05 0.05 | 0.00 0.00 | -1.15 -1.21", "O5 | 2.62 -0.82 2.55 | -0.01 0.01 -0.03 | 0.00 0.00 | -1.45 -1.43", "O6 | 0.49 1.29 2.36 | 0.01 0.01 0.05 | 0.00 0.00 | -1.42 -1.42", "O7 | 2.52 1.29 0.39 | 0.02 0.00 0.00 | 0.00 0.00 | -1.42 -1.42", "O8 | 2.14 -1.26 -0.03 | 0.00 0.00 -0.01 | 0.00 0.00 | -1.42 -1.41", "O9 | 0.04 -1.25 2.00 | 0.00 0.01 0.02 | 0.00 0.00 | -1.40 -1.41", "O10 | -2.73 1.41 -0.18 | -0.03 -0.01 0.00 | 0.00 0.01 | -1.30 -1.29", "O11 | -2.73 -1.35 -2.50 | -0.03 0.01 0.00 | 0.00 0.01 | -1.30 -1.30", "In1 | -1.19 2.23 1.26 | 0.02 -0.03 -0.03 | 0.00 0.01 | 1.98 1.97", "In2 | -1.25 -2.20 -3.92 | 0.01 0.03 0.03 | 0.00 0.01 | 1.98 1.97", "In3 | -1.12 -2.85 1.20 | -0.01 0.02 -0.02 | 0.00 0.00 | 1.98 1.98", "In4 | 1.38 -2.54 -1.60 | -0.04 0.04 -0.02 | 0.00 0.00 | 1.98 1.98"]}, "curves_in_HSE06": {"columns": "x | Q in u½Å | the cell's energy in eV above its own minimum, of Al_In–Mo_In(+3) | of Al_In–Mo_In(+2). Brackets mark a point that the curve leaves out, as one charge's electrons are changing their state there or before it, and a dash one that wasn't obtained.", "points": ["-1.77 | -3.32 | 2.616 | –", "-1.33 | -2.49 | 1.415 | –", "-0.89 | -1.67 | 0.614 | –", "-0.45 | -0.84 | 0.150 | (0.951)", "0.00 | 0.00 | 0.000 | 0.693", "0.25 | 0.47 | 0.044 | 0.387", "0.50 | 0.94 | 0.173 | 0.170", "0.75 | 1.41 | 0.383 | 0.042", "1.00 | 1.87 | 0.668 | 0.000", "1.45 | 2.72 | 1.369 | 0.137", "1.95 | 3.66 | 2.392 | 0.598", "2.46 | 4.60 | 3.693 | 1.402", "2.98 | 5.59 | 5.306 | 2.609"]}, "host_crystal": {"primitive_cell_Å": ["5.0785 5.0785 5.0785", "5.0785 -5.0785 -5.0785", "-5.0785 5.0785 -5.0785"], "supercell_matrix": [[-1, 1, 0], [-1, -1, -2], [-1, -2, -1]], "nearest_image_Å": 14.4, "means_over_directions_in_r²SCAN": {"optical_permittivity": 4.31, "static_permittivity": 10.5, "mean_longitudinal_optical_phonon_meV": 70}, "masses_of_one_band_and_valley_in_HSE06": {"electron": {"density_of_states": 0.22, "harmonic_mean": 0.22}, "hole": {"density_of_states": 5.0, "harmonic_mean": 4.4}}}, "notes_on_the_results": {"notes_with_values_in_HSE06_unless_they_name_another_method": ["This Al_In–Mo_In(+2) lies 0.05 eV above the lowest that was found at that charge. The level between the two charges' lowest states is at 1.67 eV from the valence band's edge."]}, "run_times": ["HSE06 relaxation and search for lower electronic states in our DFT code, 3 runs (160 atoms): 29 to 41 s each on one H100.", "HSE06 in our DFT code: both charges' relaxations, the points of both curves, and the searches for lower electronic states (160 atoms): 289 s on one H100.", "HSE06 relaxation of the perfect supercell, and band edges in the primitive cell, in our DFT code (160 atoms): 18 s on one H200.", "HSE06 electron–phonon couplings with the band edges in our DFT code (160 atoms): 233 s on one H100.", "DD-r²SCAN in our DFT code: both charges' relaxations, the points of both curves, and the searches for lower electronic states (160 atoms): 287 s on one H100.", "DD-r²SCAN relaxation of the perfect supercell, and band edges in the primitive cell, in our DFT code (160 atoms): 17 s on one H100.", "HISS in our DFT code: both charges' relaxations, the points of both curves, and the searches for lower electronic states (160 atoms): 294 s on one H100.", "HISS relaxation of the perfect supercell, and band edges in the primitive cell, in our DFT code (160 atoms): 38 s on one H200.", "r²SCAN in our DFT code: both charges' relaxations, the points of both curves, and the searches for lower electronic states (160 atoms): 2,075 s on 32 vCPUs (AMD EPYC 9755).", "r²SCAN relaxation of the perfect supercell, and band edges in the primitive cell, in our DFT code (160 atoms): 28 s on 32 vCPUs (AMD EPYC)."]}